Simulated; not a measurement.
{"material": "In(101) on VB(111) (CrB structure)", "family": "metal films on borides", "design": {"metal": "In(101)", "substrate": "VB(111)"}, "interface": "In(101) on VB(111) (CrB structure)", "metal_structure": "body-centred tetragonal", "model": "A clean film on a clean face, at 0 K. It is strained to a common cell with at least six of its atoms to a layer, and never to a smaller one or a multiple of that, even where the two lattices match, so it usually meets the face at many different sites. The work of adhesion is the work to part them, or twice the metal's surface energy if that is less. The contact angle follows from it by the Young–Dupré equation.", "method": "r²SCAN+rVV10 with PAW at 450 eV, in the DFT code. The learned potential PET-MAD searched for the face's reconstruction and the film's placing, and DFT relaxed the lowest that it found, with the ceramic's lower half held and the film's outer layers rigid. There is no dipole correction. Each material's crystal and surface energy, and an insulator's band edges, were calculated once beforehand, and aren't among this design's timed runs.", "check_against_measurements": {"summary": "The work of adhesion was compared with published wetting, mostly read at second hand (Samsonov 1973, Passerone 2006 and 2007, and others). Nearly all is of liquid drops, whose works were divided by 0.78, the median ratio of the liquids' measured tensions to the calculated surface energies. On 18 pairs, changes were 1.21 J/m² off, against 1.36 for predicting none. All 18 were calculated to wet fully, though 13 were measured at over 90°, perhaps on oxidised faces. Each value is then twice the metal's surface energy, whatever the substrate. With one disputed pair, Cu on TiB₂, the method is no better than predicting no change. The height is unchecked. Those pairs are all on TiB₂, ZrB₂ and HfB₂, so the other borides are unchecked, as are films of Sb, Bi and compounds.", "properties": {"work of adhesion": {"bar": "missed, with an error in a change of 1.21 J/m² where at most 0.45 was allowed, and 55% of signs right where 80% were needed", "least_change_taken_as_resolved": "1.3 J/m²"}}}, "caution": "Some of these results are doubtful; see the notes after them.", "work_of_adhesion_J_per_m2": 1.03, "work_to_part_J_per_m2": 2.08, "work_to_part_before_sides_relax_J_per_m2": 2.34, "work_to_part_by_PET_MAD_J_per_m2": 1.82, "given_back_as_sides_relax_J_per_m2": {"film": 0.2, "ceramic": 0.05}, "contact_angle_degrees": 0, "metal_surface_energy_J_per_m2": 0.52, "ceramic_surface_energy_mean_of_both_faces_J_per_m2": 3.82, "first_layer_above_highest_ceramic_atom_angstrom": 2.02, "first_layer_to_nearest_ceramic_atom": {"In–B": {"least_angstrom": 2.31, "mean_angstrom": 2.55, "film_atoms": 9, "film_atoms_near_the_least": 7, "near_means_within_angstrom": 0.35}, "In–V": {"least_angstrom": 2.71, "mean_angstrom": 2.85, "film_atoms": 9, "film_atoms_near_the_least": 9, "near_means_within_angstrom": 0.35}}, "in_the_top_angstrom_of_a_cell_of_the_bare_face": "2 B and 2 V", "area_angstrom2": 87.4, "film_principal_strains": [0.0328, -0.0101], "angle_as_laid_between_film_shortest_in_plane_bond_and_face_shortest_repeat_degrees": 83.4, "k_mesh": [3, 3, 1], "crystals": ["VB is indexed in Cmcm, with a = 3.025 Å, b = 7.993 Å, c = 2.954 Å, as DFT relaxed it. It started from the Crystallography Open Database's entry 2107291, which PET-MAD relaxed first."], "structure_relaxed_by_PET_MAD": {"cell_angstrom": [[-7.476, 4.091, 0.0], [-6.415, -8.181, 0.0], [0.0, 0.0, 30.097]], "elements": ["B", "B", "B", "B", "B", "V", "V", "V", "V", "V", "V", "V", "V", "V", "V", "B", "B", "B", "B", "B", "B", "B", "B", "B", "B", "V", "V", "V", "V", "V", "V", "V", "V", "V", "V", "B", "B", "B", "B", "B", "B", "B", "B", "B", "B", "V", "V", "V", "V", "V", "V", "V", "V", "V", "V", "B", "B", "B", "B", "B", "B", "B", "B", "B", "B", "V", "V", "V", "V", "V", "V", "V", "V", "V", "V", "B", "B", "B", "B", "B", "B", "B", "B", "B", "B", "V", "V", "V", "V", "V", "V", "V", "V", "V", "V", "B", "B", "B", "B", "B", "In", "In", "In", "In", "In", "In", "In", "In", "In", "In", "In", "In", "In", "In", "In", "In", "In", "In", "In", "In", "In", "In", "In", "In", "In", "In", "In", "In", "In", "In", "In", "In", "In", "In", "In", "In"], "positions_angstrom": [[-8.516, -0.472, 5.5], [-5.313, -4.562, 5.5], [-9.587, -4.562, 5.5], [-7.445, 3.619, 5.5], [-4.243, -0.472, 5.5], [-5.368, -2.404, 5.672], [-9.641, -2.404, 5.672], [-6.438, -6.495, 5.672], [-4.297, 1.686, 5.672], [-8.57, 1.686, 5.672], [-7.436, -4.029, 6.098], [-11.709, -4.029, 6.098], [-2.092, 0.062, 6.098], [-6.365, 0.062, 6.098], [-3.163, -4.029, 6.098], [-7.548, -1.814, 6.079], [-11.821, -1.814, 6.079], [-8.618, -5.905, 6.079], [-6.477, 2.276, 6.079], [-3.275, -1.814, 6.079], [-8.468, -2.63, 7.49], [-12.742, -2.63, 7.49], [-3.124, 1.46, 7.49], [-7.398, 1.46, 7.49], [-4.195, -2.63, 7.49], [-8.579, -0.424, 7.68], [-5.376, -4.514, 7.68], [-9.65, -4.514, 7.68], [-7.508, 3.667, 7.68], [-4.306, -0.424, 7.68], [-6.374, -2.068, 8.067], [-10.647, -2.068, 8.067], [-7.444, -6.159, 8.067], [-5.303, 2.022, 8.067], [-2.1, -2.068, 8.067], [-7.543, -3.944, 8.267], [-11.816, -3.944, 8.267], [-2.199, 0.146, 8.267], [-6.472, 0.146, 8.267], [-3.27, -3.944, 8.267], [-7.41, -0.676, 9.541], [-4.208, -4.767, 9.541], [-8.481, -4.767, 9.541], [-6.34, 3.414, 9.541], [-3.137, -0.676, 9.541], [-8.58, -2.555, 9.714], [-5.378, -6.646, 9.714], [-3.236, 1.535, 9.714], [-7.51, 1.535, 9.714], [-4.307, -2.555, 9.714], [-5.301, -0.106, 10.135], [-9.576, -0.108, 10.131], [-6.37, -4.196, 10.132], [-10.649, -4.198, 10.132], [-1.028, -0.108, 10.132], [-6.47, -1.99, 10.3], [-10.749, -1.991, 10.299], [-7.54, -6.081, 10.296], [-5.402, 2.1, 10.3], [-2.199, -1.991, 10.296], [-7.403, -2.809, 11.6], [-11.686, -2.807, 11.604], [-8.473, -6.9, 11.594], [-6.334, 1.28, 11.603], [-3.132, -2.81, 11.597], [-7.495, -0.603, 11.782], [-4.299, -4.692, 11.785], [-8.569, -4.689, 11.773], [-6.434, 3.488, 11.787], [-3.221, -0.602, 11.782], [-5.291, -2.245, 12.175], [-9.572, -2.244, 12.163], [-6.363, -6.335, 12.163], [-4.227, 1.842, 12.172], [-8.494, 1.842, 12.158], [-5.395, -0.036, 12.36], [-9.67, -0.038, 12.348], [-6.463, -4.124, 12.36], [-10.759, -4.127, 12.345], [-1.12, -0.033, 12.36], [-6.3, -0.862, 13.694], [-10.578, -0.874, 13.665], [-7.372, -4.956, 13.683], [-11.66, -4.965, 13.693], [-2.028, -0.867, 13.677], [-7.5, -2.745, 13.813], [-11.76, -2.742, 13.845], [-8.57, -6.819, 13.789], [-6.413, 1.341, 13.825], [-3.219, -2.756, 13.809], [-8.49, -0.29, 14.172], [-5.289, -4.375, 14.223], [-9.564, -4.379, 14.106], [-7.422, 3.807, 14.218], [-4.194, -0.298, 14.19], [-5.371, -2.186, 14.338], [-9.606, -2.203, 14.324], [-6.431, -6.278, 14.305], [-4.262, 1.906, 14.352], [-8.557, 1.897, 14.287], [-7.829, 1.574, 16.466], [-11.711, 1.88, 16.475], [-10.466, -0.765, 16.169], [-14.664, 2.636, 16.354], [-15.33, -0.395, 16.224], [-13.097, -2.227, 16.564], [-18.729, -0.349, 16.27], [-15.866, -4.14, 16.263], [-12.41, 4.941, 16.592], [-15.564, 5.522, 19.353], [-11.268, 1.754, 19.335], [-17.649, 2.693, 19.125], [-14.494, 2.221, 19.288], [-13.383, -0.894, 19.297], [-19.797, 0.018, 19.227], [-16.606, -0.439, 19.125], [-15.53, -3.543, 19.211], [-12.316, 4.996, 19.452], [-15.249, 7.278, 21.898], [-10.978, 3.642, 21.898], [-17.388, 4.55, 21.898], [-14.183, 4.096, 21.898], [-13.116, 0.914, 21.898], [-19.526, 1.823, 21.898], [-16.321, 1.369, 21.898], [-15.254, -1.813, 21.898], [-18.459, -1.358, 21.898], [-9.589, 2.238, 24.598], [-12.794, 2.693, 24.598], [-11.727, -0.489, 24.598], [-15.999, 3.147, 24.598], [-14.932, -0.034, 24.598], [-13.866, -3.216, 24.598], [-18.137, 0.42, 24.598], [-17.07, -2.761, 24.598], [-13.86, 5.874, 24.598]]}, "structure_relaxed_by_DFT": {"cell_angstrom": [[-7.476, 4.091, 0.0], [-6.415, -8.181, 0.0], [0.0, 0.0, 30.097]], "elements": ["B", "B", "B", "B", "B", "V", "V", "V", "V", "V", "V", "V", "V", "V", "V", "B", "B", "B", "B", "B", "B", "B", "B", "B", "B", "V", "V", "V", "V", "V", "V", "V", "V", "V", "V", "B", "B", "B", "B", "B", "B", "B", "B", "B", "B", "V", "V", "V", "V", "V", "V", "V", "V", "V", "V", "B", "B", "B", "B", "B", "B", "B", "B", "B", "B", "V", "V", "V", "V", "V", "V", "V", "V", "V", "V", "B", "B", "B", "B", "B", "B", "B", "B", "B", "B", "V", "V", "V", "V", "V", "V", "V", "V", "V", "V", "B", "B", "B", "B", "B", "In", "In", "In", "In", "In", "In", "In", "In", "In", "In", "In", "In", "In", "In", "In", "In", "In", "In", "In", "In", "In", "In", "In", "In", "In", "In", "In", "In", "In", "In", "In", "In", "In", "In", "In", "In"], "positions_angstrom": [[-8.516, -0.472, 5.5], [-5.313, -4.562, 5.5], [-9.587, -4.562, 5.5], [-7.445, 3.619, 5.5], [-4.243, -0.472, 5.5], [-5.368, -2.404, 5.672], [-9.641, -2.404, 5.672], [-6.438, -6.495, 5.672], [-4.297, 1.686, 5.672], [-8.57, 1.686, 5.672], [-7.436, -4.029, 6.098], [-11.709, -4.029, 6.098], [-2.092, 0.062, 6.098], [-6.365, 0.062, 6.098], [-3.163, -4.029, 6.098], [-7.548, -1.814, 6.079], [-11.821, -1.814, 6.079], [-8.618, -5.905, 6.079], [-6.477, 2.276, 6.079], [-3.275, -1.814, 6.079], [-8.468, -2.63, 7.49], [-12.742, -2.63, 7.49], [-3.124, 1.46, 7.49], [-7.398, 1.46, 7.49], [-4.195, -2.63, 7.49], [-8.579, -0.424, 7.68], [-5.376, -4.514, 7.68], [-9.65, -4.514, 7.68], [-7.508, 3.667, 7.68], [-4.306, -0.424, 7.68], [-6.374, -2.068, 8.067], [-10.647, -2.068, 8.067], [-7.444, -6.159, 8.067], [-5.303, 2.022, 8.067], [-2.1, -2.068, 8.067], [-7.543, -3.944, 8.267], [-11.816, -3.944, 8.267], [-2.199, 0.146, 8.267], [-6.472, 0.146, 8.267], [-3.27, -3.944, 8.267], [-7.41, -0.676, 9.541], [-4.208, -4.767, 9.541], [-8.481, -4.767, 9.541], [-6.34, 3.414, 9.541], [-3.137, -0.676, 9.541], [-8.58, -2.555, 9.714], [-5.378, -6.646, 9.714], [-3.236, 1.535, 9.714], [-7.51, 1.535, 9.714], [-4.307, -2.555, 9.714], [-5.299, -0.101, 10.124], [-9.574, -0.103, 10.119], [-6.368, -4.191, 10.126], [-10.646, -4.192, 10.123], [-1.025, -0.103, 10.121], [-6.468, -1.986, 10.3], [-10.746, -1.987, 10.299], [-7.539, -6.077, 10.297], [-5.401, 2.104, 10.301], [-2.199, -1.986, 10.294], [-7.4, -2.81, 11.589], [-11.68, -2.81, 11.593], [-8.471, -6.902, 11.576], [-6.331, 1.281, 11.591], [-3.129, -2.811, 11.582], [-7.493, -0.601, 11.772], [-4.299, -4.691, 11.771], [-8.568, -4.686, 11.768], [-6.434, 3.492, 11.775], [-3.223, -0.602, 11.769], [-5.292, -2.237, 12.165], [-9.572, -2.235, 12.151], [-6.364, -6.326, 12.154], [-4.228, 1.851, 12.156], [-8.494, 1.854, 12.139], [-5.394, -0.031, 12.35], [-9.668, -0.033, 12.334], [-6.461, -4.122, 12.353], [-10.755, -4.122, 12.345], [-1.121, -0.031, 12.35], [-6.315, -0.848, 13.709], [-10.589, -0.866, 13.668], [-7.389, -4.945, 13.705], [-11.671, -4.958, 13.707], [-2.048, -0.854, 13.698], [-7.497, -2.741, 13.782], [-11.77, -2.732, 13.805], [-8.574, -6.809, 13.747], [-6.416, 1.351, 13.788], [-3.218, -2.747, 13.768], [-8.496, -0.284, 14.162], [-5.297, -4.368, 14.224], [-9.566, -4.38, 14.126], [-7.428, 3.806, 14.21], [-4.201, -0.29, 14.182], [-5.358, -2.178, 14.327], [-9.6, -2.196, 14.315], [-6.438, -6.271, 14.302], [-4.253, 1.903, 14.338], [-8.566, 1.901, 14.263], [-7.835, 1.645, 16.441], [-11.593, 1.954, 16.44], [-10.438, -0.749, 16.169], [-14.595, 2.642, 16.317], [-15.349, -0.415, 16.242], [-13.023, -2.116, 16.545], [-18.846, -0.352, 16.236], [-15.836, -3.994, 16.268], [-12.446, 4.956, 16.577], [-15.562, 5.501, 19.312], [-11.284, 1.736, 19.321], [-17.662, 2.714, 19.127], [-14.512, 2.249, 19.266], [-13.472, -0.856, 19.269], [-19.863, 0.066, 19.214], [-16.693, -0.412, 19.133], [-15.589, -3.58, 19.228], [-12.336, 4.978, 19.444], [-15.23, 7.296, 21.893], [-10.959, 3.66, 21.893], [-17.368, 4.569, 21.893], [-14.163, 4.114, 21.893], [-13.097, 0.933, 21.893], [-19.506, 1.842, 21.893], [-16.302, 1.387, 21.893], [-15.235, -1.794, 21.893], [-18.44, -1.34, 21.893], [-9.57, 2.256, 24.592], [-12.774, 2.711, 24.592], [-11.708, -0.47, 24.592], [-15.979, 3.166, 24.592], [-14.913, -0.016, 24.592], [-13.846, -3.198, 24.592], [-18.117, 0.438, 24.592], [-17.051, -2.743, 24.592], [-13.841, 5.893, 24.592]]}, "work_of_adhesion_is_capped": "The calculated work to part is larger than the metal's own work of cohesion, so the work of adhesion is the latter. The work to part is the interface's, and a margin of under about 0.1 J/m² doesn't settle which would break first.", "notes_on_the_results": {"warnings": ["The first layer's atoms have moved sideways against one another by 1.0 Å in rms, so that layer has turned or rearranged under the rest of the film, and the results are for that structure. In PET-MAD this placing takes 1.82 J/m² to part, against a median of 1.81 for all 16."]}, "run_times": ["search of a film's placings with PET-MAD (136 atoms): 122 s on 16 vCPUs (Intel Xeon).", "r²SCAN+rVV10 relaxation of a slab, 5 runs (36 to 136 atoms): 58 to 391 s each on 16 vCPUs (AMD EPYC)."]}